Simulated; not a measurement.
{"formula": "CdZn3Se4", "space_group": "Amm2", "property": "point defect", "of": {"defect": "Cr on Zn's site", "site": ["Zn", "4e", 0.5, 0.2486, 0.2477]}, "method": {"name": "r²SCAN+rVV10 supercell at one k-point, searched from several starting structures in PBEsol, corrected for its size, and set against HSE06's band edges", "program": "VASP 6.6.1, with our DFT code for the band edges and the permittivity, and pydefect 0.10.1 for the correction", "known_error": "Twenty-nine levels of Ti to Cu, nearly all in tetrahedral semiconductors, were 0.2 eV from measured ones on average, but both in gaps of over 3.5 eV were 0.8 too high; formation energies were 0.5 eV off for Schottky and Frenkel pairs, nearly all in halides, and a like calculation of neutral oxygen vacancies was 0.8 eV off."}, "notes": ["Charges from +4 to −2 were calculated, in a supercell of 48 atoms whose images lie 10.8 Å apart. There, at one mean-value k-point, away from Γ, VASP relaxed 39 defect structures with PBEsol, and then, with r²SCAN+rVV10, the best at each charge that the defect held. A relaxation stops, often at its first step in the second functional, once it is predicted to gain under 4 meV more in the first or 8 meV in the second, and that gain is counted. One that runs out of steps may have up to 50 meV left. The size correction (after Kumagai and Oba) uses a static permittivity of 9.6 to 9.7 by axis. Of two sites it is on the one that is lowest at a charge of +4, by 0.37 eV in PBEsol. Its other charges were started only there, and on another site its levels may differ.", "Where Cr has a partly filled d or f shell, its levels are less sure, since r²SCAN misplaces such a shell.", "The remaining notes are on the crystal's structure and ground state.", "The gap in r²SCAN+rVV10 is typically 20 to 30% too narrow, by our tests."], "caution": "Some of these results are doubtful; see the notes after them.", "structure": {"cell": {"a": 4.057, "b": 8.147, "c": 11.548}, "sites": [["Cd", "2a", 0, 0, 0], ["Zn", "2a", 0, 0, 0.4969], ["Zn", "4e", 0.5, 0.2486, 0.2477], ["Se", "2b", 0.5, 0, 0.3722], ["Se", "2b", 0.5, 0, 0.8606], ["Se", "4d", 0, 0.2381, 0.6284]], "relaxed_in": "r²SCAN+rVV10", "starting_structure": "a calculated one from the Materials Project"}, "values": {"host_band_gap_eV": 2.03, "stable_charges": [1, 0, -1], "transition_levels": [{"charges": "+1/0", "above_valence_band_eV": 0.65, "below_conduction_band_eV": 1.38}, {"charges": "0/-1", "above_valence_band_eV": 1.92, "below_conduction_band_eV": 0.11}], "formation_energy_with_fermi_level_at_valence_band_top_eV": {"+2": 0.31, "+1": 0.15, "0": 0.8, "-1": 2.72}, "formation_energy_with_fermi_level_in_mid_gap_eV": 0.8, "growth_for_these_energies": {"favours_the_defect": "most", "chemical_potentials_from_elements_at_0_K_eV": {"Cr": -0.01, "Zn": -0.2}, "in_equilibrium_with": ["the phases into which the crystal would decompose, in its place", "elemental Cd", "solid CdSe from the Materials Project", "solid ZnSe from the Materials Project", "solid ZnCr₂Se₄ from the Materials Project"]}, "unpaired_electrons": {"+1": 3, "0": 4, "-1": 5}, "capture_of_a_carrier": {"charge_before": 1, "captures": "electron", "zero_phonon_line_eV": 1.38, "relaxation_energy_eV": 0.27, "mean_phonon_energy_meV": 23, "huang_rhys_factor": 11.9, "classical_barrier_to_nonradiative_capture_eV": 1.15, "emission_peak_if_radiative_eV": 1.11, "emission_width_at_300_K_eV": 0.29}}, "ground_state": {"method": "r²SCAN+rVV10", "program": "our DFT code", "energy_above_hull_meV_per_atom": 19, "magnetic_order": "none"}, "notes_on_the_results": {"notes": ["Aligned by the mean electrostatic potential, HSE06's valence-band top lies 0.30 eV below r²SCAN+rVV10's, and its conduction-band bottom 0.27 eV above r²SCAN+rVV10's, whose gap is 1.46 eV with the supercell's settings. Unless it is said below, a deep level stays put while those edges move, so its depth changes by that edge's shift.", "At a charge of +1, with three unpaired electrons and 90% of the atoms' spin on one Cr, it has 4 Se at 2.40 to 2.50 Å, where Zn had 4 Se at 2.43 to 2.48 Å. At a charge of 0, with four unpaired electrons and 95% of the atoms' spin on one Cr, it has 4 Se at 2.47 to 2.57 Å, where Zn had 4 Se at 2.43 to 2.48 Å. At a charge of −1, with five unpaired electrons and 94% of the atoms' spin on one Cr, it has 4 Se at 2.55 Å, where Zn had 4 Se at 2.43 to 2.48 Å.", "These energies put the crystal 19 meV per atom above its competing phases of other formulas, which is within the functional's error, so it is taken as level with them, which narrows the chemical potentials' range or fixes them.", "At a charge of +1 the defect can capture an electron from the conduction-band bottom, which frees 1.38 eV. The atoms then move, by 3.0 amu^½ Å in mass-weighted distance, and give 0.27 eV to phonons, so the emission peaks at 1.11 eV. Of that relaxation, 0.09 eV is the correction for the cell's size, mostly for the ions' polarisation beyond it. The motion and its forces are only those within the cell. By the forces that set off that motion, the phonons' mean energy is 23 meV, and so the Huang–Rhys factor is 12. That makes the band 0.18 eV wide at half its height in the cold, and 0.29 eV at 300 K. The two states' parabolas cross 1.1 eV up, which is the classical barrier to capture without light. Any error in HSE06's gap passes into these energies. Stiff modes rule the phonons' mean energy, so the Huang–Rhys factor is a lower bound. This isn't the light of a transition within Cr's own d or f shells, which wasn't calculated. In our tests in GaN, this method's emission peaks were 0.15 to 0.9 eV too low.", "With the Fermi level at the valence-band top, the formation energy is 2.95 eV at a charge of +4. By these runs that charge is never stable, and in a larger cell the defect may not keep it.", "The level (0/−1) lies inside r²SCAN's own conduction band, and would leave the gap if it moved with that edge to HSE06's. The level (0/−1) lies so near the conduction-band bottom that the charge −1 may not be stable. Only the nearest neighbours are listed, so longer bonds may be left out.", "The remaining notes are on the crystal's structure and ground state.", "Another structure of this formula, one from the Materials Project in space group P-43m, lies 6 meV per atom below the crystal."]}, "run_times": {"this_property": ["Our DFT code, r²SCAN single point, 2 runs (8 atoms): 9 s (54 k-points) and 20 s (224 k-points) on 4 vCPUs (AMD EPYC).", "Our DFT code, r²SCAN single point with band energies, 2 runs (8 atoms, 54 k-points): 8 s (bands at 4 k-points) and 14 s (bands at 76 k-points) on 4 vCPUs (AMD EPYC).", "Our DFT code, HSE06 single point (8 atoms, 54 k-points): 24 s on 16 vCPUs (AMD EPYC).", "Our DFT code, r²SCAN single point with band energies (8 atoms, 96 k-points, bands at 4 k-points): 11 s on 4 vCPUs (Intel Xeon).", "Our DFT code, r²SCAN DFPT Γ-point phonons, permittivity and Born charges with their ground state (8 atoms, 80 k-points, 539-point k-mesh for the density and further k-points of its own for the field's response): 2.6 min on 16 vCPUs (Intel Xeon).", "pydefect, finite-size charge corrections, 40 runs: 2 to 4 s each on 4 vCPUs, summing to 94 s.", "Its runs, timed or not, include those on the perfect crystal, and any on an element, but not those behind its hull of competing phases."]}}